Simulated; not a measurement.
{"formula": "Ba2CeGaS5", "space_group": "Cmc2_1", "property": "magnetic ground state among collinear orders", "method": {"name": "r²SCAN+rVV10", "program": "dft", "known_error": "On compounds of Ce, Yb and the actinides in our tests, it told rightly whether a magnet has a net moment or is an antiferromagnet in 29 of 41, and gave moments to 30 of 43 that have no magnetic order. Its competing phases and elements may have used any of our builds. Put on one zero, their energies agreed within 0.13 meV per atom in nine of ten, but about one magnetic run in fifty ended in another state."}, "notes": ["The moments are spins alone, and a site's is that within a sphere whose radius is about 0.4 of its atom's shortest bond.", "r²SCAN leaves the 4f electron of trivalent Ce at the Fermi level, which can make an insulator a metal. A partly filled 4f shell has several states in r²SCAN, and a calculation can end in one that is up to 0.1 eV per atom above the lowest.", "Beside the open 4f shell of trivalent Ce, Eu or Yb, the gap in r²SCAN+rVV10 usually opens at the 4f levels, and was 4 to 8 times too narrow in our tests on five oxides.", "The moment on Ce is the spin alone, without the orbital moment, which opposes the spin and is usually larger."], "caution": "Some of these results are doubtful; see the notes after them.", "structure": {"cell": {"a": 4.122, "b": 18.055, "c": 13.016}, "sites": [["Ba", "4a", 0, 0.117, 0], ["Ba", "4a", 0, 0.1281, 0.3495], ["Ce", "4a", 0, 0.1978, 0.6537], ["Ga", "4a", 0, 0.4472, 0.2653], ["S", "4a", 0, 0.0329, 0.6726], ["S", "4a", 0, 0.2975, 0.0096], ["S", "4a", 0, 0.3223, 0.3095], ["S", "4a", 0, 0.348, 0.6729], ["S", "4a", 0, 0.495, 0.9154]], "relaxed_in": "r²SCAN+rVV10", "starting_structure": "a calculated one from the Alexandria database"}, "values": {"magnetic_order": "antiferromagnetic", "kind_of_order_is_decided_in_this_method": true, "net_moment_μB_per_formula_unit": 0.0, "site_moments_μB": {"Ce": [0.96, -0.96]}, "list_of_orders": [{"order": "the ground state's order (spins opposed in all of the Ce–Ce pairs at 4.12 Å, half at 7.08 Å and half at 9.26 Å)", "energy_meV_per_magnetic_atom": -2.2}, {"order": "spins opposed in half of the Ce–Ce pairs at 4.12 Å, half at 7.08 Å and 3/4 at 9.26 Å", "energy_meV_per_magnetic_atom": -1.5}, {"order": "parallel spins", "energy_meV_per_magnetic_atom": 0}, {"order": "spins opposed in none of the Ce–Ce pairs at 4.12 Å, half at 7.08 Å and all at 9.26 Å", "energy_meV_per_magnetic_atom": 0.1}]}, "ground_state": {"method": "r²SCAN+rVV10", "program": "dft", "energy_above_hull_meV_per_atom": 27}, "notes_on_the_results": {"notes": ["By their coarse meshes of k-points, the list's energies can be several meV off.", "Spins are opposed in all of the Ce–Ce pairs at 4.12 Å. The spins form (110) layers 1.6 to 2.4 Å apart, two up and two down.", "This is the lowest state found from nine collinear starts. The list's distances and energies, per Ce, are from rougher runs with fewer k-points, on the structure relaxed from parallel spins. With the full k-points, and relaxed only where that promised a gain, this state lies 2.0 meV per Ce below parallel spins. Relaxing this order promised next to no gain, so its structure is the one to which the parallel start relaxed. The list leaves out further states, from +0.1 up."]}}